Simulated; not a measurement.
{"material": "amorphous Al₀.₆Si₀.₄O₁.₇ on 4H-SiC", "family": "amorphous insulators on GaN and silicon carbide", "design": {"channel": "4H-SiC", "host": "Al", "guest": "Si", "share": 0.4, "nitrogen": 0}, "what": "one cell of amorphous Al₀.₆Si₀.₄O₁.₇", "formula": "Al26O73Si17", "method": "Quenched from the melt with the learned potential PET-MAD, which also gave the vibrations, and relaxed with its cell in r²SCAN (our DFT code). The gap with vibrations is from one snapshot, so its difference from the gap at rest is noisy. A gap is at Γ. It passes over one filled level for every 20 anions, and up to as many empty ones that are spread over fewer than ten atoms. The optical permittivity is from r²SCAN in VASP.", "check_against_measurements": {"summary": "Barriers for holes were compared with 18 photoemission values from three groups, mostly of simple oxides on GaN. A change of insulator within one group's values was 0.63 eV off, against 1.03 eV for predicting no change, but among the metal oxides alone it was hardly better than predicting no change. Barriers for electrons failed the same check (1.6 eV off, no better than no change), and oxynitrides, the interface's own dipole and the other properties are unchecked.", "properties": {"barrier for holes": {"bar": "missed, with an error in a change of 0.63 eV, where 0.5 was allowed and predicting no change gives 1.03", "least_change_taken_as_resolved": "0.65 eV"}}, "failed": {"barrier for electrons": "an error in a change of 1.63 eV, against a bar of 0.50 and 1.60 for predicting no change"}}, "caveats": ["The hybrid's gaps of these glasses can miss those of real films by about 2 eV either way. Silica's is 9.9 eV against a measured 8.9 (Afanas'ev and Stesmans, 2000), and MgO's barriers on GaN are 2.3 eV for holes and 0.1 for electrons, against a measured 1.2 and 2.8 (Supardan and colleagues, 2019)."], "caution": "Some of these results are doubtful; see the notes after them.", "quench_ps": 13.8, "partly_crystallised": false, "density_g_cm3": 2.575, "optical_permittivity_zz": 2.414, "gap_ev": {"r2scan": 4.845, "hse06": 5.95, "dielectric_dependent_pbe0": 8.392, "dielectric_dependent_pbe0_with_vibrations": 8.117}, "cations": {"Al": {"anions_around": 4.308, "median_bond_angstrom": 1.793}, "Si": {"anions_around": 4.0, "median_bond_angstrom": 1.623}}, "largest_force_left_ev_angstrom": 0.033, "structure_from_learned_potential": {"lattice_angstrom": [[11.563, 0.0, 0.0], [0.0, 11.563, 0.0], [0.0, 0.0, 11.563]], "sites_fractional": [["Al", 0.6254, 0.2949, 0.4038], ["O", 0.3918, 0.9923, 0.9697], ["O", 0.834, 0.5646, 0.902], ["O", 0.1908, 0.1742, 0.5629], ["O", 0.4323, 0.663, 0.7722], ["O", 0.3456, 0.7974, 0.3872], ["Al", 0.1132, 0.9834, 0.7766], ["Al", 0.0209, 0.4577, 0.3714], ["O", 0.1075, 0.3573, 0.4388], ["Si", 0.7969, 0.4572, 0.2553], ["O", 0.3252, 0.3269, 0.4904], ["O", 0.8597, 0.3227, 0.9198], ["Si", 0.3102, 0.043, 0.0885], ["Si", 0.2907, 0.705, 0.127], ["O", 0.5118, 0.417, 0.4181], ["O", 0.6292, 0.3045, 0.018], ["O", 0.5826, 0.8856, 0.0774], ["Si", 0.0926, 0.9368, 0.1833], ["O", 0.7083, 0.1689, 0.4107], ["O", 0.1663, 0.9639, 0.6176], ["Al", 0.3925, 0.4472, 0.1468], ["Al", 0.1412, 0.4457, 0.7802], ["O", 0.9127, 0.9327, 0.5274], ["O", 0.1573, 0.9274, 0.3112], ["Al", 0.8617, 0.4385, 0.8291], ["Al", 0.5247, 0.8012, 0.2505], ["O", 0.922, 0.4016, 0.2757], ["O", 0.8156, 0.9517, 0.094], ["O", 0.1385, 0.7642, 0.4651], ["O", 0.1938, 0.5736, 0.8569], ["O", 0.7452, 0.8877, 0.6915], ["O", 0.2333, 0.7413, 0.0078], ["O", 0.3888, 0.043, 0.202], ["O", 0.7652, 0.4368, 0.7012], ["Al", 0.6826, 0.8092, 0.8066], ["Si", 0.4268, 0.7095, 0.6412], ["O", 0.2005, 0.9577, 0.0946], ["O", 0.8054, 0.1224, 0.6276], ["O", 0.968, 0.9888, 0.769], ["Al", 0.9427, 0.7031, 0.2163], ["Al", 0.0185, 0.6819, 0.4278], ["O", 0.7017, 0.3899, 0.3236], ["Si", 0.4034, 0.3344, 0.3795], ["O", 0.9161, 0.7755, 0.3614], ["O", 0.9936, 0.4797, 0.743], ["O", 0.8495, 0.6942, 0.096], ["Si", 0.5379, 0.9553, 0.9665], ["Al", 0.2541, 0.4935, 0.9707], ["O", 0.597, 0.0797, 0.9541], ["O", 0.6368, 0.2604, 0.7899], ["Al", 0.7305, 0.8306, 0.0925], ["Al", 0.5314, 0.5658, 0.4549], ["Al", 0.6522, 0.892, 0.57], ["Si", 0.9886, 0.5884, 0.6462], ["O", 0.6387, 0.281, 0.5706], ["Al", 0.7336, 0.5865, 0.642], ["O", 0.9935, 0.5506, 0.5064], ["O", 0.5147, 0.9248, 0.3586], ["Si", 0.8703, 0.6862, 0.9557], ["Al", 0.421, 0.8797, 0.4836], ["Al", 0.868, 0.9886, 0.6631], ["O", 0.2909, 0.5589, 0.1064], ["Al", 0.1729, 0.8042, 0.6327], ["O", 0.8402, 0.9935, 0.3123], ["O", 0.6568, 0.6669, 0.7477], ["O", 0.7641, 0.7829, 0.9326], ["O", 0.5372, 0.4757, 0.1545], ["O", 0.6066, 0.0345, 0.5597], ["O", 0.4166, 0.7507, 0.1555], ["O", 0.8214, 0.1743, 0.1426], ["O", 0.0968, 0.6714, 0.663], ["O", 0.4273, 0.6044, 0.5528], ["O", 0.5571, 0.8798, 0.8508], ["O", 0.4091, 0.2076, 0.8717], ["O", 0.9981, 0.7172, 0.9174], ["O", 0.3662, 0.0556, 0.6828], ["Si", 0.8522, 0.8967, 0.41], ["O", 0.3653, 0.3911, 0.006], ["Si", 0.6972, 0.1406, 0.5456], ["Si", 0.6433, 0.3551, 0.6936], ["Si", 0.2157, 0.8057, 0.3491], ["O", 0.2706, 0.1726, 0.0629], ["O", 0.0087, 0.0481, 0.177], ["O", 0.0321, 0.5994, 0.3004], ["Si", 0.2675, 0.0591, 0.5841], ["O", 0.5467, 0.6729, 0.3484], ["O", 0.7285, 0.8298, 0.4497], ["O", 0.6779, 0.5925, 0.5017], ["O", 0.3403, 0.3753, 0.2649], ["O", 0.8003, 0.5939, 0.2906], ["O", 0.6816, 0.7827, 0.2311], ["O", 0.1799, 0.3664, 0.9062], ["O", 0.2098, 0.7176, 0.2407], ["O", 0.5519, 0.4593, 0.7019], ["Al", 0.2893, 0.2653, 0.9508], ["Al", 0.7915, 0.2821, 0.045], ["O", 0.1998, 0.0857, 0.8446], ["O", 0.3234, 0.7999, 0.6124], ["Si", 0.1947, 0.3131, 0.5375], ["O", 0.5928, 0.52, 0.9401], ["Al", 0.561, 0.2149, 0.908], ["O", 0.7593, 0.4364, 0.1128], ["Al", 0.1445, 0.7247, 0.8888], ["Al", 0.3469, 0.0712, 0.8298], ["Si", 0.8668, 0.0462, 0.1796], ["Al", 0.5492, 0.572, 0.8055], ["O", 0.8675, 0.6514, 0.6536], ["O", 0.1873, 0.3852, 0.6556], ["O", 0.0241, 0.8189, 0.1622], ["O", 0.524, 0.8101, 0.5845], ["Al", 0.4419, 0.06, 0.34], ["O", 0.1667, 0.8376, 0.7896], ["O", 0.3479, 0.0217, 0.4688], ["Si", 0.6239, 0.4448, 0.0522], ["Al", 0.7006, 0.6927, 0.3592], ["O", 0.4817, 0.2134, 0.3627]]}, "structure_after_r2scan": {"lattice_angstrom": [[12.056, 0.014, -0.168], [0.014, 11.243, 0.031], [-0.168, 0.031, 11.168]], "sites_fractional": [["Al", 0.5911, 0.2954, 0.3912], ["O", 0.3889, 0.9923, 0.9672], ["O", 0.838, 0.5565, 0.906], ["O", 0.2189, 0.1941, 0.5714], ["O", 0.4182, 0.6142, 0.798], ["O", 0.3476, 0.8158, 0.4419], ["Al", 0.1042, 0.009, 0.7544], ["Al", 0.0163, 0.4519, 0.3684], ["O", 0.1069, 0.3451, 0.4199], ["Si", 0.7897, 0.435, 0.2725], ["O", 0.3172, 0.3645, 0.4715], ["O", 0.8614, 0.3076, 0.9248], ["Si", 0.3153, 0.0657, 0.0832], ["Si", 0.3006, 0.731, 0.1143], ["O", 0.506, 0.4323, 0.4055], ["O", 0.634, 0.2825, 0.0159], ["O", 0.5896, 0.9078, 0.1002], ["Si", 0.1101, 0.9561, 0.1961], ["O", 0.6117, 0.1315, 0.3901], ["O", 0.1753, 0.9741, 0.5983], ["Al", 0.405, 0.4743, 0.1202], ["Al", 0.1402, 0.4706, 0.768], ["O", 0.9146, 0.9013, 0.5532], ["O", 0.1909, 0.941, 0.3158], ["Al", 0.8654, 0.4275, 0.8325], ["Al", 0.5336, 0.8154, 0.2391], ["O", 0.916, 0.394, 0.2769], ["O", 0.8371, 0.9381, 0.113], ["O", 0.1482, 0.7684, 0.4605], ["O", 0.1837, 0.6075, 0.8382], ["O", 0.7373, 0.8776, 0.719], ["O", 0.2212, 0.7795, 0.008], ["O", 0.401, 0.0553, 0.1916], ["O", 0.7669, 0.4173, 0.6971], ["Al", 0.6761, 0.7887, 0.8334], ["Si", 0.407, 0.6947, 0.6604], ["O", 0.1964, 0.0027, 0.0963], ["O", 0.7723, 0.0843, 0.5842], ["O", 0.9649, 0.039, 0.7521], ["Al", 0.9782, 0.7115, 0.2238], ["Al", 0.0309, 0.6763, 0.4517], ["O", 0.7124, 0.3434, 0.3392], ["Si", 0.3888, 0.3682, 0.3562], ["O", 0.9232, 0.7658, 0.3698], ["O", 0.99, 0.4789, 0.7476], ["O", 0.8852, 0.6621, 0.1177], ["Si", 0.5253, 0.9413, 0.9743], ["Al", 0.3107, 0.5438, 0.9028], ["O", 0.5913, 0.0535, 0.9265], ["O", 0.654, 0.2302, 0.7813], ["Al", 0.7289, 0.8423, 0.105], ["Al", 0.5149, 0.5796, 0.4586], ["Al", 0.6471, 0.8569, 0.5934], ["Si", 0.9619, 0.5802, 0.6402], ["O", 0.6255, 0.2602, 0.5585], ["Al", 0.7185, 0.5702, 0.6498], ["O", 0.9683, 0.5299, 0.5028], ["O", 0.5142, 0.9276, 0.3502], ["Si", 0.8764, 0.674, 0.9745], ["Al", 0.4492, 0.912, 0.4936], ["Al", 0.8572, 0.9835, 0.6691], ["O", 0.3265, 0.5955, 0.0591], ["Al", 0.1633, 0.8095, 0.6266], ["O", 0.8396, 0.9893, 0.3376], ["O", 0.644, 0.653, 0.7573], ["O", 0.7623, 0.7676, 0.9627], ["O", 0.5435, 0.4566, 0.1613], ["O", 0.5771, 0.9959, 0.5675], ["O", 0.4202, 0.7884, 0.1378], ["O", 0.8231, 0.1645, 0.1583], ["O", 0.0547, 0.683, 0.6221], ["O", 0.4169, 0.5917, 0.5651], ["O", 0.5461, 0.8342, 0.8818], ["O", 0.4233, 0.2083, 0.8516], ["O", 0.9871, 0.7253, 0.9202], ["O", 0.3724, 0.0324, 0.6783], ["Si", 0.8528, 0.8776, 0.4284], ["O", 0.4057, 0.4221, 0.9695], ["Si", 0.6533, 0.1102, 0.5284], ["Si", 0.6516, 0.333, 0.6871], ["Si", 0.2384, 0.8124, 0.3611], ["O", 0.2972, 0.2012, 0.0429], ["O", 0.0121, 0.0533, 0.2111], ["O", 0.0491, 0.5986, 0.3123], ["Si", 0.28, 0.0661, 0.5733], ["O", 0.5368, 0.6833, 0.345], ["O", 0.7284, 0.8163, 0.4645], ["O", 0.6546, 0.595, 0.5118], ["O", 0.332, 0.4276, 0.2411], ["O", 0.7727, 0.5681, 0.3138], ["O", 0.6845, 0.7733, 0.2337], ["O", 0.2284, 0.3982, 0.8694], ["O", 0.2472, 0.7219, 0.2476], ["O", 0.5632, 0.4386, 0.7032], ["Al", 0.3245, 0.2959, 0.9277], ["Al", 0.7942, 0.2699, 0.0516], ["O", 0.2055, 0.0937, 0.8265], ["O", 0.295, 0.7623, 0.672], ["Si", 0.1985, 0.3308, 0.5249], ["O", 0.6161, 0.5108, 0.9488], ["Al", 0.568, 0.1984, 0.896], ["O", 0.7555, 0.4154, 0.1236], ["Al", 0.1259, 0.7475, 0.8923], ["Al", 0.3455, 0.0717, 0.8235], ["Si", 0.877, 0.0403, 0.2036], ["Al", 0.5508, 0.5458, 0.8163], ["O", 0.845, 0.6385, 0.6586], ["O", 0.1752, 0.4212, 0.6311], ["O", 0.0534, 0.8293, 0.1726], ["O", 0.5068, 0.7967, 0.612], ["Al", 0.4634, 0.0798, 0.33], ["O", 0.1228, 0.8531, 0.776], ["O", 0.3675, 0.0506, 0.4606], ["Si", 0.6283, 0.4239, 0.0604], ["Al", 0.6886, 0.6803, 0.3648], ["O", 0.4535, 0.2435, 0.3298]]}, "notes_on_the_results": {"known_limit": "Against 12 measured cases on GaN and SiC, ten of this method's conduction edges were within about 0.8 eV, as often high as low. MgO's was about 3 eV too low, and that of an oxide of Al and Ti 1.5 eV too high. So a change in the barrier for electrons between insulators was no better than predicting none. "}, "run_times": ["r²SCAN and HSE06 on the channel's crystal in our DFT code (8 atoms): 8 s on 16 vCPUs (Intel Xeon).", "melt, quench and vibrations of the glass with PET-MAD, 6 runs (116 atoms): 2,317 to 2,415 s each on 4 vCPUs (AMD EPYC).", "r²SCAN relaxation of the glass in our DFT code, 6 runs (116 atoms): 118 to 211 s each on 16 vCPUs (AMD EPYC, Intel Xeon).", "levels of the glass in our DFT code, once with HSE06 and twice with dielectric-dependent PBE0, 6 runs (116 atoms): 167 to 314 s each on 16 vCPUs (AMD EPYC, Intel Xeon).", "melt and quench of the insulator on the channel with PET-MAD, 10 runs (288 atoms): 636 to 1,595 s each on 16 vCPUs (AMD EPYC, Intel Xeon).", "r²SCAN relaxation of the stack in our DFT code, 10 runs (384 atoms): 119 to 288 s each on 16 vCPUs (AMD EPYC, Intel Xeon)."]}